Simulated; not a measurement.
{"formula": "Cs3Tl2PuO6", "space_group": "C2/m", "property": "band gap", "method": {"name": "HSE06, without phonons or spin–orbit coupling", "program": "dft", "known_error": "We have no test on such magnets, and in our tests on four magnetic dioxides of actinides HSE06 missed the measured gap by 0.3 eV on average."}, "notes": ["Spin–orbit coupling, which is left out, splits a partly filled f shell, and may change this gap markedly.", "Coordinates of k are in the reciprocal axes of the conventional cell.", "The remaining notes are on the crystal's structure and ground state.", "A partly filled 5f shell has several states in r²SCAN, and a calculation can end in one that is up to 0.1 eV per atom above the lowest, with another gap and another ranking of the magnetic orders.", "r²SCAN puts the filled 5f levels of plutonium too high and the empty ones too low, so the real gap may be much wider than r²SCAN's, as it was by 1.5 to 2 eV in our tests of three dioxides.", "r²SCAN can choose the wrong magnetic order, or give one to a crystal that really has none."], "caution": "The crystal's structure or ground state is in some doubt; see the notes after the results.", "values": {"band_gap_eV": 2.97, "gap_type": "direct", "valence_top_at": "zone-boundary point k = (0.5, 0.5, 0)", "conduction_bottom_at": "zone-boundary point k = (0.5, 0.5, 0)", "least_direct_gap_eV": 2.97, "band_gap_with_spin_orbit_eV": null}, "structure": {"cell": {"a": 7.151, "b": 11.423, "c": 6.955, "beta": 110.97}, "sites": [["Cs", "2a", 0, 0, 0], ["Cs", "4g", 0, 0.3242, 0], ["Tl", "4h", 0, 0.1864, 0.5], ["Pu", "2d", 0, 0.5, 0.5], ["O", "4i", 0.3505, 0, 0.6813], ["O", "8j", 0.1812, 0.3694, 0.6799]], "relaxed_in": "r²SCAN", "starting_structure": "a calculated one from the Alexandria database"}, "ground_state": {"method": "r²SCAN", "program": "dft", "energy_above_hull_meV_per_atom": 62, "band_gap_eV": 2.04, "band_gap_with_spin_orbit_eV": 1.69, "magnetic_order": "ferromagnetic", "kind_of_order_is_decided_in_this_method": false}, "notes_on_the_results": {"notes": ["Both edges belong to the majority spin.", "HSE06 with spin–orbit coupling isn't set up here for magnets. The change that the coupling makes in r²SCAN would leave a gap of 2.62 eV, but what it does to this partly filled shell there needn't hold in HSE06.", "The remaining notes are on the crystal's structure and ground state.", "The ground state's moments on plutonium are the spins alone, without the orbital moments that spin–orbit coupling brings. The real moments on plutonium, and their order, may be quite different, or they may vanish.", "The magnetic order is undecided, since the lowest states are too close to rank with confidence."]}, "run_times": {"this_property": ["HSE06 single point with band energies, 2 runs (12 atoms, 3×3×3 k-mesh, bands at 5 k-points, spin-polarised): 3.6 to 4.2 min each on 16 vCPUs (Intel Xeon).", "PBEsol+U single point, 2 runs (12 atoms, 18 k-points, spin-polarised): 18 to 21 s each on 4 vCPUs (Intel Xeon).", "PBEsol+U search for the lowest filling of the orbitals (12 atoms, 18 k-points, spin-polarised, light settings): 2.2 min on 4 vCPUs (Intel Xeon).", "Together these used 2.3 vCPU-hours."]}}